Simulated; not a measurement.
{"formula": "InSbO4", "space_group": "P2_1/c", "property": "spin–orbit splittings at the band edges", "method": {"name": "r²SCAN with spin–orbit coupling", "program": "dft", "known_error": "In our tests on 11 semiconductors with no atom heavier than tellurium, r²SCAN's split-off energies were typically 5% under the measured ones (in Carrier and Wei, arXiv:cond-mat/0403409), while its gaps are usually too narrow, and its spin splittings have had only one test against measurement (Sakano et al., arXiv:1205.3005)."}, "notes": ["The bands, and so the gap, were made self-consistent with spin–orbit coupling, with no atom moved.", "The crystal has an inversion, which with time reversal keeps every level twofold, so no band's spins are split.", "The remaining notes are on the crystal's structure and ground state.", "The crystal lies 12 meV per atom above another structure of this formula, one from Alexandria in space group P2_1/c too but with its atoms arranged differently.", "The gap of an oxide of Zn, Cd, In or tetravalent Sn in r²SCAN is often half the real one."], "values": {"r²SCAN_gap_without_the_coupling_eV": 1.91, "r²SCAN_gap_with_the_coupling_eV": 1.91, "valence_top_at": "Γ", "conduction_bottom_at": "Γ", "valence_spin_splitting_meV": 0, "valence_spin_splitting_coefficient_α_eV_Å": 0, "conduction_spin_splitting_meV": 0, "conduction_spin_splitting_coefficient_α_eV_Å": 0}, "structure": {"cell": {"a": 7.516, "b": 5.245, "c": 7.434, "beta": 100.9}, "sites": [["In", "4e", 0.1587, 0.2427, 0.3575], ["Sb", "4e", 0.3311, 0.7478, 0.1854], ["O", "4e", 0.1001, 0.5698, 0.1861], ["O", "4e", 0.193, 0.0547, 0.1032], ["O", "4e", 0.3221, 0.6039, 0.9364], ["O", "4e", 0.4335, 0.0776, 0.8061]], "relaxed_in": "r²SCAN", "starting_structure": "a calculated one from the Materials Project"}, "ground_state": {"method": "r²SCAN", "program": "dft", "energy_above_hull_meV_per_atom": 12, "magnetic_order": "none"}, "notes_on_the_results": {"notes": ["Without the coupling, neither edge is a threefold level that lies clear of the other bands, so no split-off energy is given."]}, "run_times": {"this_property": ["r²SCAN+SOC single point with band energies (24 atoms, 32 k-points, with a search for the band edges over many further k-points): 17 s on 16 vCPUs (AMD EPYC)."]}}